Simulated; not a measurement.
{"formula": "Rb2Li2PuSe4", "space_group": "C2/m", "property": "orbital make-up of the electronic states", "method": {"name": "r²SCAN+rVV10, with Löwdin's projections of the states", "program": "our DFT code", "known_error": "In our tests on 61 crystals, our DFT code and VASP agreed within 0.05 eV on a centre and 1 point on a share nine times in ten, but another choice of orbitals often changes a share by 10 to 60% of itself, and typically moves a centre by 0.1 eV, or by 0.3 for an early metal's d and 0.7 for a metal's p."}, "notes": ["Our DFT code projects the states on free atoms' orbitals, made orthogonal by Löwdin's method, and our own script averages over energy, so counts and shares are approximate.", "A shell's centre is the mean energy of the middle 80% of its filled states, over all its element's atoms, and its marks are the means around their 10% and 90% points. Its count includes its share of the bonds, so a formally empty shell has one too.", "Energies are from the valence-band top, and states are counted down to −12 eV, or −17 for Rb 4p, Pu 6d and Se 4p. A shell may have gaps between its marks, so its centre is a mean and needn't be a level. Weight in a distant band can pull a mark far out, and the centre too.", "In reality the 5f states of Pu are much changed by spin–orbit coupling and by correlation, which are left out, so their figures are only a rough guide.", "The shares of the highest filled and the lowest empty state are means over any states that are degenerate with them. Those within 0.3 eV can differ, since a flatter band nearby can outweigh that state.", "The rest of the states lies in shells that aren't named, such as most elements' outer s, or in no orbital, as between the atoms. Most metals' empty p shells aren't projected on, so their neighbours' counts and shares take in part of that weight.", "The d shell of Pu is wide enough to take in part of the neighbours' states, so its weight in the filled states can be too high.", "These states are calculated without spin–orbit coupling, which would split Rb 4p and Se 4p.", "The remaining notes are on the crystal's structure and ground state.", "A partly filled 5f shell has several states in r²SCAN, and a calculation can end in one that is up to 0.1 eV per atom above the lowest, with another gap and another ranking of the magnetic orders.", "r²SCAN puts the filled 5f levels of plutonium too high and the empty ones too low, so the real gap may be much wider than r²SCAN's.", "With spin–orbit coupling a gap in r²SCAN+rVV10 is usually too narrow, so it needn't be nearer the real one than the gap without.", "r²SCAN+rVV10 can choose the wrong magnetic order, or give one to a crystal that really has none."], "caution": "The crystal's structure or ground state is in some doubt; see the notes after the results.", "values": {"filled_shells": {"Rb 4p": {"electrons_per_atom": 6.0, "centre_eV": -10.52, "lower_mark_eV": -10.9, "upper_mark_eV": -10.4}, "Pu 6d": {"electrons_per_atom": 2.4, "centre_eV": null, "lower_mark_eV": null, "upper_mark_eV": -1.2}, "Pu 5f": {"electrons_per_atom": 5.1, "centre_eV": -1.25, "lower_mark_eV": -1.9, "upper_mark_eV": -0.3}, "Se 4p": {"electrons_per_atom": 4.9, "centre_eV": -1.45, "lower_mark_eV": -2.6, "upper_mark_eV": -0.5}}, "shares_within_0.3_eV_of_the_valence_band_top_percent": {"Se 4p": 61, "Pu 5f": 35, "Pu 6d": 1, "the rest": 3}, "shares_within_0.3_eV_of_the_conduction_band_bottom_percent": {"Pu 5f": 83, "Se 4p": 14, "Pu 6d": 2, "the rest": 2}, "shares_of_the_highest_filled_state_percent": {"Se 4p": 70, "Pu 5f": 29, "the rest": 1}, "shares_of_the_lowest_empty_state_percent": {"Pu 5f": 91, "Se 4p": 8, "the rest": 1}}, "structure": {"cell": {"a": 15.385, "b": 4.262, "c": 7.874, "beta": 109.5}, "sites": [["Rb", "4i", 0.1379, 0, 0.5624], ["Li", "4i", 0.3175, 0, 0.0089], ["Pu", "2a", 0, 0, 0], ["Se", "4i", 0.1937, 0, 0.1678], ["Se", "4i", 0.4833, 0, 0.229]], "relaxed_in": "r²SCAN+rVV10", "starting_structure": "a calculated one from the Alexandria database"}, "ground_state": {"method": "r²SCAN+rVV10", "program": "our DFT code", "energy_above_hull_meV_per_atom": 0, "magnetic_order": "antiferromagnetic", "kind_of_order_is_decided_in_this_method": false}, "notes_on_the_results": {"notes": ["Part of Pu 6d lies far down, among the s bands, which pull its lower mark down to −11.7 eV, and can pull its centre too, which comes out at −3.71 eV, so neither is given as a value.", "The highest energy at which Rb 4p holds most of the states is −10.26 eV, and the next band begins 7.05 eV above that.", "The remaining notes are on the crystal's structure and ground state.", "The ground state's moments on plutonium are the spins alone, without the orbital moments that spin–orbit coupling brings. The real moments on plutonium, and their order, may be quite different, or they may vanish.", "The magnetic order is undecided, since the lowest states are too close to rank with confidence.", "The magnetic order is in doubt, since the runs that ranked the orders may have filled the orbitals differently."]}, "run_times": {"this_property": ["Our DFT code, r²SCAN+rVV10 single point with density of states (18 atoms, 7×7×7 k-mesh, 14×14×14 k-mesh for the density of states, spin-polarised): 22 min on 16 vCPUs (Intel Xeon)."]}}